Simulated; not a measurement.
{"formula": "YMnC2", "space_group": "Amm2", "property": "electric field gradients and quadrupole couplings", "method": {"name": "r²SCAN", "program": "dft", "known_error": "In our tests on 74 crystals, none a known magnet or with a U, 83 quadrupole couplings lay typically 10% from the measured ones, but small ones can be far off, and in four salts with nearly degenerate d orbitals Fe's Mössbauer splittings were mostly 1.6 to 3 times too large."}, "notes": ["The gradients are for atoms at rest. Vzz is the tensor's principal value of largest size. A coupling is the size of eQVzz/h, for the isotope's tabulated quadrupole moment Q (Stone, IAEA, INDC(NDS)-0833, 2021).", "The gradients are those of the magnetic state, whose order, uneven filling of the orbitals or slight distortion can give a site a gradient or an asymmetry that the structure's symmetry forbids. Where it makes a site's atoms differ, the largest is given. An NQR line leaves out the hyperfine field of that order, which would split it.", "The remaining notes are on the crystal's structure and ground state.", "r²SCAN can give a metal moments that are too large, or that the real one lacks, and can choose the wrong order."], "caution": "Some of these results are doubtful; see the notes after them.", "structure": {"cell": {"a": 3.623, "b": 4.636, "c": 6.084}, "sites": [["Y", "2a", 0, 0, 0], ["Mn", "2b", 0.5, 0, 0.4034], ["C", "4e", 0.5, 0.1524, 0.7138]], "relaxed_in": "r²SCAN", "starting_structure": "a calculated one from the Open Quantum Materials Database"}, "values": {"sites": {"Y": {"Vzz_1e21_V_per_m2": -0.17, "asymmetry": 0.32}, "Mn": {"Vzz_1e21_V_per_m2": 9.74, "asymmetry": 0.6, "Vzz_axis": "along a", "isotope": "55Mn", "quadrupole_coupling_size_MHz": 77.7, "highest_NQR_line_MHz": 22.0}, "C": {"Vzz_1e21_V_per_m2": 2.11, "asymmetry": 0.64}}}, "ground_state": {"method": "r²SCAN", "program": "dft", "energy_above_hull_meV_per_atom": 0, "magnetic_order": "ferromagnetic"}, "notes_on_the_results": {"notes": ["By Löwdin's projections, Mn's d orbitals hold 5.64 electrons, and dxy + dx²−y² − (dxz + dyz)/2 − dz² is −0.16, with z along the axis of Vzz. These counts move charge from anions to cations, so they compare only between sites with like neighbours, and to about 0.03 electron. A positive imbalance makes Vzz more positive, but uneven p orbitals, which aren't counted, often outweigh it.", "At Y and C, a coarser mesh of k-points may change the gradient by up to a quarter, or by 0.04 × 10²¹ V/m² where it is small.", "The remaining notes are on the crystal's structure and ground state.", "Learned potentials relaxed some other structures of this formula and put them higher, and DFT didn't calculate them, so one may still be lower."]}, "run_times": {"this_property": ["r²SCAN single point with electric field gradients, 2 runs (4 atoms, spin-polarised): 62 s (7,776 k-points) and 2.8 min (19,584 k-points) on 16 vCPUs (AMD EPYC).", "r²SCAN single point (4 atoms, 4,320 k-points, spin-polarised): 47 s on 16 vCPUs (AMD EPYC).", "Together these used 74 vCPU-minutes."]}}